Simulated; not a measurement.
{"formula": "Ca2RuF8", "space_group": "C2/m", "property": "dielectric response", "method": {"name": "r²SCAN finite displacements for the vibrations and the Born charges, by forces and Berry phases, and HSE06 perturbation theory for the electronic permittivity, at 0 K, in its magnetic order", "program": "dft", "known_error": "In our tests of this method on magnetic insulators in which HSE06 gave a value, most of them with a U, the electronic permittivity was typically 5% from the measured one (12 crystals, whose mean errors reached 10%), and the static one typically 7% (15, many measured at room temperature, whose mean errors reached 21%), but no tested crystal had a moment on a 4d or 5d metal."}, "notes": ["Perturbation theory here doesn't take r²SCAN with spin, so the electronic permittivity is HSE06's, on the same structure.", "The indices and the reflectance, at normal incidence, hold well below the gap and above the vibrations, and the polarisability is by Clausius and Mossotti's relation. A single permittivity is a mean over directions, and the single index and the reflectance follow from the mean electronic permittivity. The principal indices are listed lowest first, and the birefringence is their spread.", "Tensors have x along a and y in the plane of a and b, and a Born tensor is that of the atom at its site's listed position, with a row for each direction of the field. An element's sites are numbered in the structure's order.", "The listed frequencies are harmonic, at Γ and transverse, with each degenerate set given once. Stability away from Γ wasn't calculated.", "The remaining notes are on the crystal's structure and ground state.", "r²SCAN can choose the wrong magnetic order, or give one to a crystal that really has none."], "caution": "Some of these results are doubtful; see the notes after them.", "values": {"static_permittivity": 6.46, "electronic_permittivity": 2.36, "ionic_permittivity": 4.1, "refractive_index": 1.54, "principal_refractive_indices": [1.504, 1.545, 1.559], "birefringence": 0.055, "reflectance_below_the_gap": 0.045, "electronic_polarisability_Å3_per_formula_unit": 11.0, "static_permittivity_tensor": [[6.25, 0, -0.07], [0, 5.7, 0], [-0.07, 0, 7.44]], "electronic_permittivity_tensor": [[2.43, 0, 0], [0, 2.26, 0], [0, 0, 2.39]], "born_charges_e": [{"site": "Ca", "mean": 2.55, "tensor": [[2.72, 0, 0.1], [0, 2.41, 0], [-0.05, 0, 2.53]]}, {"site": "Ru", "mean": 3.82, "tensor": [[4.14, 0, -0.37], [0, 3.3, 0], [-0.13, 0, 4.02]]}, {"site": "F1", "mean": -1.06, "tensor": [[-1.75, 0, 0.72], [0, -0.41, 0], [0.81, 0, -1.02]]}, {"site": "F2", "mean": -1.17, "tensor": [[-1.34, 0, 0.06], [0, -0.83, 0], [0.14, 0, -1.36]]}, {"site": "F3", "mean": -1.12, "tensor": [[-0.85, -0.41, -0.35], [-0.39, -1.41, -0.54], [-0.42, -0.52, -1.08]]}], "infrared_active_frequencies_cm-1": [124, 135, 174, 205, 223, 225, 260, 264, 281, 283, 320, 369, 516, 517, 650], "permittivity_that_each_adds": [0.54, 0.0, 0.45, 0.63, 0.29, 0.03, 0.19, 0.61, 0.04, 0.29, 0.21, 0.18, 0.23, 0.25, 0.16], "other_optical_frequencies_cm-1": [109, 121, 134, 173, 180, 213, 248, 251, 263, 279, 322, 342, 538, 547, 658], "highest_polar_longitudinal_frequency_cm-1": 731}, "structure": {"cell": {"a": 9.609, "b": 7.253, "c": 4.519, "beta": 109.64}, "sites": [["Ca", "4i", 0.3435, 0, 0.6399], ["Ru", "2a", 0, 0, 0], ["F", "4i", 0.1213, 0, 0.7551], ["F", "4i", 0.4095, 0, 0.1909], ["F", "8j", 0.1356, 0.182, 0.2662]], "relaxed_in": "r²SCAN", "starting_structure": "a guess, made by putting other elements into another crystal's structure, and relaxing or resizing it with learned potentials"}, "ground_state": {"method": "r²SCAN", "program": "dft", "energy_above_hull_meV_per_atom": 0, "magnetic_order": "antiferromagnetic"}, "notes_on_the_results": {"notes": ["Of the 4.10 that the ions add to the mean permittivity, 0.63 comes from the vibration at 205 cm⁻¹ (kinetic energy 69% F and 29% Ca), 0.61 from that at 264 cm⁻¹ (67% F and 30% Ca) and 0.54 from that at 124 cm⁻¹ (44% F, 42% Ca and 14% Ru). The polar vibrations' mean frequency, weighted by what each adds and taken over inverse squares, is 211 cm⁻¹.", "The lowest optical vibration's kinetic energy is 100% F, and the highest one's 100% F.", "Where the gap without exact exchange is narrow or closed, as it is here, HSE06's electronic permittivity can be far off.", "The structure's symmetry forbids piezoelectricity.", "For comparison, the crystal was relaxed again and calculated wholly in PBEsol, with a U of 3.5 eV on Ru. Its volume there is 0.3% smaller. Its gap on the k-mesh is then 2.13 eV. That gives a mean electronic permittivity of 2.60 and a static one of 7.19, with the lowest vibration at 106 cm⁻¹. That relaxation, and any run in PBEsol with phonons or Berry phases, count in this record's times, but not in its values.", "The remaining notes are on the crystal's structure and ground state.", "Without a U, the gap in r²SCAN of a compound with moments on an open d shell can be several times too narrow.", "The ground state leaves out spin–orbit coupling, which is strong on Ru, and can change or remove the moments, and with them the order and any gap."]}, "run_times": {"this_property": ["r²SCAN finite-difference Γ-point phonons with their ground state (22 atoms, 84 k-points, spin-polarised): 5.6 min on 16 vCPUs (AMD EPYC).", "r²SCAN single point with Berry-phase polarisation, 21 runs (22 atoms, 6×6×6 k-mesh, spin-polarised): 17 to 85 s each on 16 vCPUs (AMD EPYC), summing to 22 min.", "HSE06 single point (22 atoms, 36 k-points, spin-polarised): 44 s on 16 vCPUs (AMD EPYC).", "HSE06 DFPT permittivity and Born charges with their ground state (22 atoms, 36 k-points, further k-points of its own for the field's response, spin-polarised): 4.9 min on 32 vCPUs (AMD EPYC).", "PBEsol+U single point, 4 runs (22 atoms, spin-polarised): from 9 s (18 k-points, light settings) to 15 s (45 k-points) on 4 vCPUs (AMD EPYC), summing to 50 s.", "PBEsol+U single point (22 atoms, 128 k-points, spin-polarised): 16 s on 16 vCPUs (AMD EPYC).", "PBEsol+U search for the lowest filling of the orbitals, 2 runs (22 atoms, 12 k-points, spin-polarised, light settings): 10 to 43 s each on 4 vCPUs (AMD EPYC).", "PBEsol+U relaxation (22 atoms, 45 k-points, spin-polarised, 6 steps): 12 s on 16 vCPUs (AMD EPYC).", "PBEsol+U single point with band energies, 2 runs (22 atoms, 128 k-points, spin-polarised): 24 s (bands at 36 k-points) and 31 s (bands at 84 k-points) on 16 vCPUs (AMD EPYC).", "PBEsol+U DFPT Γ-point phonons, permittivity and Born charges with their ground state (22 atoms, 60 k-points, further k-points of its own for the field's response, spin-polarised): 2.9 min on 16 vCPUs (AMD EPYC).", "Together these used 11 vCPU-hours."]}}